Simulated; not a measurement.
{"formula": "Sc2Mg2Zr", "space_group": "I4/mmm", "property": "relaxed structure and formation energy", "method": {"name": "r²SCAN", "program": "dft", "known_error": "On alloys and other crystals with few anions or none in our tests, it missed measured formation enthalpies by 0.05 eV per atom and volumes by 1.5% on average. Its competing phases and elements may have used any of our builds. Put on one zero, their energies agreed within 0.13 meV per atom in nine of ten, but about one magnetic run in fifty ended in another state."}, "notes": ["A learned potential took the relaxation's first steps, and DFT finished it. No distortion of lower symmetry was looked for, except any that an order of spins or orbitals brings, so the crystal may be unstable against one.", "The hull is built from a list of measured and predicted phases of these elements, in the same method. Most of those were relaxed by a learned potential and then loosely by DFT, which in a few left the potential's cell as it was.", "In our tests the cohesive energies of 22 transition metals missed by 0.4 eV per atom on average, and a compound carries its elements' errors in proportion.", "The states at the Fermi level are averaged over about 0.1 eV.", "The formation energy is relative to hcp Sc (ferromagnetic in r²SCAN, unlike the real metal; the moments lower that metal by about 40 meV per Sc atom), hcp Mg and ω-Zr (lower in r²SCAN than its usual form).", "Our list of phases has no other structure of this formula, so none was compared."], "values": {"formation_energy_eV_per_atom": -0.044, "energy_above_hull_meV_per_atom": 2, "cohesive_energy_eV_per_atom": 3.48, "band_gap_eV": 0.0, "states_at_fermi_level_per_eV_per_atom": 0.77, "unenhanced_sommerfeld_coefficient_mJ_per_K2_per_mol_of_atoms": 1.81, "density_g_per_cm3": 3.25, "volume_Å3_per_atom": 23.5, "magnetic_order": "none", "dimensions_of_bonding": 3, "is_polar": false, "nearest_neighbours_Å": {"Mg–Mg": 3.1, "Sc–Zr": 3.19}, "neighbours": {"Sc": "4 Zr at 3.19 Å, 4 Mg at 3.25 Å and 4 Sc at 3.26 Å [cuboctahedron]", "Mg": "8 Mg (4 at 3.10 and 4 at 3.26 Å) and 4 Sc at 3.25 Å [cuboctahedron]", "Zr": "8 Sc at 3.19 Å and 4 Zr at 3.26 Å [cuboctahedron]"}, "lowest_mixture_of_other_formulas": [{"formula": "ScMg2Zr", "space_group": "P4mm", "share_of_atoms": 0.8, "formation_energy_eV_per_atom": -0.057, "structure_is_from": "Alexandria"}, {"formula": "Sc", "share_of_atoms": 0.2}], "energy_above_that_mixture_meV_per_atom": 2}, "structure": {"cell": {"a": 3.264, "c": 22.057}, "sites": [["Sc", "4e", 0, 0, 0.4004], ["Mg", "4e", 0, 0, 0.2032], ["Zr", "2a", 0, 0, 0]], "relaxed_in": "r²SCAN", "before_relaxation": {"source": "a calculated one from the Alexandria database", "space_group": "I4/mmm", "cell": {"a": 3.251, "c": 22.148}, "sites": [["Sc", "4e", 0, 0, 0.4012], ["Mg", "4e", 0, 0, 0.2025], ["Zr", "2a", 0, 0, 0]]}}, "notes_on_the_results": {"notes": ["The relaxed crystal is itself among the listed phases, one from Alexandria.", "No lower state came from starting with parallel or opposed spins."]}, "run_times": {"relaxation_and_ground_state": ["The learned potential PET-MAD, first guess at the structure, which DFT may not use (5 atoms): 9 s on 4 vCPUs (Intel Xeon).", "r²SCAN single point, 17 runs: from 5 s (5 atoms, 256 k-points, spin-polarised, light settings) to 54 s (10 atoms, 196 k-points, spin-polarised, light settings) on 4 vCPUs, summing to 3.9 min.", "r²SCAN relaxation, 2 runs (5 atoms, 5 steps): 9 s (324 k-points) and 20 s (1,125 k-points) on 4 vCPUs (Intel Xeon 6975P-C).", "r²SCAN single point with band energies (5 atoms, 400 k-points, bands at 198 k-points): 8 s on 4 vCPUs (AMD EPYC 9R45).", "Together these used 19 vCPU-minutes."]}}